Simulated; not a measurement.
{"formula": "BaCuAgGe2", "space_group": "I-4m2", "property": "optical response and colour of a metal", "method": {"name": "r²SCAN", "program": "dft", "known_error": "In our tests on 21 metals, its reflectance near 633 nm missed the measured one by 4 percentage points in the median, but by 19 to 28 in copper, TiN and AuAl₂, and in an earlier test by 38 in VN."}, "notes": ["The spectrum is that of independent particles, without local fields or spin–orbit coupling. The free electrons' damping isn't calculated, but taken as 0.1 eV. The transitions between bands are smeared by 0.1 eV, and their lifetimes, which would smooth peaks and dips, are left out.", "A reflectance is a flat surface's at normal incidence, and the colour is that of its mirror reflection in daylight. They and ε are means over polarisations. The film is free-standing and has that mean ε, and the sunlight is AM1.5G. The sphere is far smaller than the wavelength, and a value for a range is a mean over photon energy. The dip is the lowest clear local minimum from 390 to 750 nm, and its place is only rough.", "r²SCAN puts the filled d bands of Cu and Ag too high, so any transitions from them begin too low, in a true metal by some tenths of an eV.", "The lowest plasmon is taken as the first energy at which ε₁ rises through zero with an ε₂ under 2, or under 5 if that zero is sharp. The strongest peak of energy loss can lie far higher. Over 8 eV ε₁ often grazes zero, so the plasmon can be many eV wide, and another zero could have counted. Its energy hasn't been tested against measurement."], "structure": {"cell": {"a": 4.529, "c": 10.507}, "sites": [["Ba", "2a", 0, 0, 0], ["Cu", "2c", 0, 0.5, 0.25], ["Ag", "2d", 0, 0.5, 0.75], ["Ge", "4e", 0, 0, 0.3761]], "relaxed_in": "r²SCAN", "starting_structure": "a calculated one from the Alexandria database"}, "values": {"unscreened_plasma_energy_of_free_electrons_eV": 5.3, "least_unscreened_plasma_energy_over_polarisations_eV": 4.77, "polarisation_of_plasmon_and_onset": "along c", "lowest_plasmon_eV": 12.39, "interband_onset_eV": null, "reflectance_percent": {"450 nm": 45, "550 nm": 40, "633 nm": 44, "650 nm": 43}, "permittivity_at_633_nm": {"ε1": 3.2, "ε2": 14}, "dip_in_reflectance": {"wavelength_nm": 720, "reflectance_percent": 38}, "interband_ε2": {"0.5 eV": 16, "0.75 eV": 11, "1 eV": 11, "1.25 eV": 8.6, "1.5 eV": 7.3, "2 eV": 14, "3 eV": 10, "5 eV": 7.2}, "colour_CIELAB": {"L*": 71, "a*": 5, "b*": -2, "C*": 5}, "sunlight_absorbed_by_an_opaque_piece_percent": 48, "daylight_through_a_10_nm_film_percent": 37, "width_of_hyperbolic_range_eV": 0.0, "absorption_of_a_small_sphere_in_water_um2_per_um3": {"400 to 700 nm": 18, "700 to 1350 nm": 11}, "mean_interband_ε2_from_800_to_2500_nm": 10}, "ground_state": {"method": "r²SCAN", "program": "dft", "energy_above_hull_meV_per_atom": 64, "magnetic_order": "none"}, "notes_on_the_results": {"notes": ["The free electrons' plasma energy is 5.30 eV (4.8 across c and 6.2 along c). The plasmon is given for light polarised along c, where the crystal conducts best. That polarisation's ε₁ first rises through zero at 1.75 eV, but with an ε₂ of 9.4 that is too damped to count as a plasmon. The lowest zero that is sharp, or has little loss, is the plasmon at 12.39 eV.", "Up to 8 eV, the mean ε₂ of the transitions between bands has local peaks of 14 at 2.0 eV and 13 at 2.6 eV. For light polarised along c, the ε₂ of the transitions between bands is already over 1 at 0.3 eV, the lowest energy that is looked at, so no onset is given. A clear window, in which it stays under 1 just above the plasmon, is looked for only where the plasmon lies under 5 eV.", "At 633 nm, depending on the polarisation, it reflects 43% across c and 47% along c, a contrast of 4 points.", "Between 0.5 and 5 eV, a small sphere of it in water absorbs with its most prominent peak at 1.58 eV, where its cross-section for each volume is 16 μm² per μm³ and ε is −5.0 + 7.2i for the polarisation that absorbs most. By 5 eV that cross-section has risen further, to 68. The sphere's plasmon needs ε₁ near −3.5 and a small ε₂.", "From 1.97 eV to 4.14 eV, ε₁ is negative for one polarisation and positive for another, and that is the widest of several such stretches. But to count as hyperbolic it has to be larger in size than ε₂ in both, and no such range is 0.05 eV wide. Within that stretch it comes nearest at 3.65 eV, where ε is 2.5 + 9.6i across c and −1.9 + 7.1i along c."]}, "run_times": {"this_property": ["r²SCAN single point with independent-particle optics (5 atoms, 576 k-points, 76 bands, k·p interpolation between the k-points): 44 s on 4 vCPUs (AMD EPYC)."]}}